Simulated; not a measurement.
{"property": "cleavage", "host": "Mo", "host_structure": "bcc", "plane": "(3 1 0)", "series": ["The cleavage of bcc Mo", "The cleavage of bcc crystals on (3 1 0)"], "definition": "The work of separation is the energy to part the crystal at a cut, per unit area, and so is the sum of the two new faces' energies. The rigid one moves the two sides apart with no atom relaxed, and the traction is its slope with the opening. The cut is the one with the lowest relaxed work that was found in the plane's own cell, and the lowest work also counts any wider cell that was searched. Griffith's toughness is the stress intensity at which a sharp mode-I crack on this plane releases the lowest work, by anisotropic elasticity in plane strain. It is given as a range over the directions of the crack's front. It leaves out lattice trapping and plastic flow, so a ductile metal's real toughness is far higher. The z axis is the plane's normal, so a slab's upper face is (3 1 0).", "method": "r²SCAN in VASP 6.6.1 (a patched build), on 16 atoms that are 15.9 Å thick, in a cell of 3.15 × 5.23 Å at 72°, with about 12.5 Å of vacuum once they're apart. The learned potential PET-MAD ranked 1 cut of the plane's own cell, and searched the lowest for other forms, in 32 relaxations from shakes and bursts of heat. It searched 2 doubled cells and the 2×2 one likewise, for reconstructions and stepped cuts, in 273 more. r²SCAN then relaxed the starts that are listed, and every value and structure here is DFT's. No atom was added or removed, and a reconstruction of a longer period would be missed. Proposed forms in which a layer peels off, or a whole dense plane of a clean face slides onto other sites, were left out, since in a metastable crystal they begin another phase. The slab's middle, with 4 of its atoms, was held as in the crystal. The rest was relaxed on 72 k-points, and the energy is on 200 k-points, with Methfessel–Paxton smearing of 0.16 eV and, where its faces differ, a dipole correction. A relaxation had that only if the slab has a gap and its two vacuum levels differ by over 1 eV. The closed cell has the same points in the plane, and its cut was opened by lengthening its third vector, with fewer points along that as it opens, which can move the curve's tail by up to 3% of the work. All values are from plane waves to 600 eV and the PAW dataset Mo_sv_GW. Stresses were corrected for the basis's Pulay stress. Moments, parallel on each face, were tried on any d elements among the atoms that lose bonds. A magnetic state is given if it's over 4 meV lower, so where moments are just setting in, a traction can be too high by a few per cent of the peak. PBEsol, RPBE and r²SCAN+rVV10 repeated the key energies, and the traction at r²SCAN's peak, as single points on its structures, strained to their own lattices, but for r²SCAN+rVV10, which is on r²SCAN's. The other functionals had the starting moments of r²SCAN's magnetic states, and tried no others. Bader's charges are from critic2. Neighbours are listed out to 3.33 Å, or to 1.22 times the nearest one's distance if that is more, and gaps are those on the k-mesh. There is no spin–orbit coupling, zero-point motion or temperature.", "known_errors": "The main method missed its check against published measurements, most of them taken from abstracts or at second hand: Griffith's toughness was off by 64% (1.3 MPa√m) at the median of 12 measured planes of metallic crystals, and too low in 9, as plastic flow adds to the real one, and the order was right in 60% of the pairs whose measurements differ by over 30%. The plane of lowest toughness was one that is seen to cleave most readily in 36 of 47 crystals. In a sample of planes, a finer k-mesh or a thicker slab moved the work by under 1%, but by 3% where a face reconstructs deeply. Single points in a second code, our DFT code, on the same structures gave most works within 2%, and all within about 4%. With dispersion a slab still attracts its images: twice the vacuum raised such functionals' works by up to 0.013 J/m², which is 3% of a layered crystal's. A harder search of the wider cells was then added wherever a wider form competes, except in metallic elements, but such a plane may have a still lower one. The traction is that of the cut of the lowest rigid work, and on the learned potential another cut's peak is over 10% lower in 4% of planes.", "doubts": ["Some of these results are doubtful; see the notes after them."], "rigid_work_of_separation_J_per_m2": {"r2SCAN": 7.41, "PBEsol": 7.6, "RPBE": 6.47, "r2SCAN+rVV10": 8.1}, "relaxed_work_of_separation_J_per_m2": {"r2SCAN": 6.73, "PBEsol": 6.96, "RPBE": 5.87, "r2SCAN+rVV10": 7.41}, "agreement_on_the_lowest_work": "The methods span 1.54 J/m², or 23% of their mean size.", "peak_traction_GPa": {"r2SCAN": 41.2, "PBEsol": 41.2, "RPBE": 36.2, "r2SCAN+rVV10": 43.0}, "agreement_on_the_traction": "The methods span 6.8 GPa, or 17% of their mean size.", "opening_at_the_peak_r2SCAN_ang": 0.6, "Griffith_toughness_r2SCAN_MPa_sqrt_m": [1.54, 1.57], "stiffness_along_the_normal_r2SCAN_GPa": 465, "cut": {"bonds_broken_in_the_cell": "6 Mo–Mo of 2.73 Å, 4 Mo–Mo of 3.15 Å", "outermost_atoms": "1 Mo on both faces", "gap_between_its_atomic_planes_ang": 1.0, "bonds_broken_per_nm2": 63.7, "rigid_work_per_broken_bond_r2SCAN_eV": 0.73}, "perfect_crystal_r2SCAN": {"space_group": "Im-3m (229)", "conventional_cell_to_which_the_indices_refer": {"a_ang": 3.151}, "atoms": [{"element": "Mo", "neighbours_ang": "8 Mo at 2.729, 6 Mo at 3.151", "bader_charge_e": 0.0}]}, "rigid_opening_r2SCAN": {"columns": ["opening_ang", "energy_J_per_m2", "traction_GPa", "largest_moment_muB"], "rows": ["0 | 0.0 | 0.04 | –", "0.15 | 0.17 | 21.1 | –", "0.3 | 0.588 | 33.4 | –", "0.45 | 1.141 | 39.4 | –", "0.6 | 1.749 | 41.2 | –", "0.8 | 2.567 | 39.8 | –", "1.05 | 3.508 | 35.1 | –", "1.4 | 4.597 | 27.2 | –", "1.9 | 5.705 | 17.7 | –", "2.6 | 6.609 | 8.88 | 0.48", "3.6 | 7.157 | 3.1 | 0.61", "apart | 7.414 | – | 0.58"]}, "starts_on_the_coarser_mesh_r2SCAN": [{"start": "the rigid cut", "work_J_per_m2": 6.73, "ended": "as the one given"}, {"start": "a shake of the best", "work_J_per_m2": 6.73}], "relaxed_slab_r2SCAN": {"work_function_eV": 3.82, "outermost_atoms_of_either_face": [{"element": "Mo", "depth_ang": 0.0, "moved_outwards_ang": -0.21, "moved_sideways_ang": 0.1, "neighbours_ang": "2 Mo at 2.546, 2 Mo at 2.599, 1 Mo at 2.940, 2 Mo at 3.151, 1 Mo at 3.245", "bader_charge_e": -0.14}, {"element": "Mo", "depth_ang": 0.79, "moved_outwards_ang": -0.01, "moved_sideways_ang": 0.06, "neighbours_ang": "2 Mo at 2.546, 2 Mo at 2.711, 2 Mo at 2.757, 1 Mo at 3.087, 3 Mo at 3.153, 1 Mo at 3.245", "bader_charge_e": 0.01}, {"element": "Mo", "depth_ang": 1.75, "moved_outwards_ang": 0.03, "moved_sideways_ang": 0.01, "neighbours_ang": "2 Mo at 2.599, 2 Mo at 2.734, 4 Mo at 2.758, 1 Mo at 3.087, 3 Mo at 3.151, 1 Mo at 3.187", "bader_charge_e": 0.02}], "structure": {"cell_ang": [[3.151, 0.0, 0.0], [1.576, 4.983, 0.0], [0.0, 0.0, 27.4]], "atoms_ang": ["Mo 1.576 -2.088 6.463", "Mo 3.151 -3.924 7.256", "Mo 4.727 -5.973 8.215", "Mo 6.303 -7.982 9.259", "Mo 7.878 -9.978 10.224", "Mo 9.454 -11.961 11.240", "Mo 11.030 -13.952 12.229", "Mo 12.606 -15.945 13.226", "Mo 14.181 -17.938 14.222", "Mo 15.757 -19.931 15.219", "Mo 17.333 -21.922 16.209", "Mo 18.908 -23.905 17.224", "Mo 20.484 -25.901 18.190", "Mo 22.060 -27.910 19.234", "Mo 23.635 -29.959 20.192", "Mo 25.211 -31.795 20.985"]}}, "notes_on_the_results": {"doubts": ["From either of two starts, a single point for PBEsol's value kept under half the moments of the state that it repeats, so it may be another magnetic state's.", "From either of two starts, a single point for RPBE's value kept under half the moments of the state that it repeats, so it may be another magnetic state's.", "r²SCAN gave the host's atoms at the faces moments of up to 0.58 μB, though the crystal isn't a magnet. It tends to overstate metals' magnetism."]}, "run_times": ["r²SCAN relaxation of the crystal, in VASP (1 atoms): 178 s on 16 vCPUs (AMD EPYC).", "a search of cuts and their faces on the learned potential PET-MAD (16 atoms): 114 s on 16 vCPUs (AMD EPYC).", "r²SCAN relaxation of a slab, in VASP (16 atoms): 2,463 s on 16 vCPUs (Intel Xeon).", "r²SCAN trial of moments, in VASP (16 atoms): 1,856 s on 16 vCPUs (Intel Xeon).", "r²SCAN relaxation of a slab, from a shake, in VASP (16 atoms): 2,926 s on 16 vCPUs (AMD EPYC).", "r²SCAN single point of the closed cell, in VASP (16 atoms): 2,148 s on 16 vCPUs (AMD EPYC).", "r²SCAN single point of a slab, in VASP, 2 runs (16 atoms): 1,596 to 5,301 s each on 16 vCPUs (AMD EPYC).", "r²SCAN single point of a partly opened cut, in VASP, 10 runs (16 atoms): 1,068 to 13,698 s each on 16 vCPUs (AMD EPYC, Intel Xeon).", "PBEsol relaxation of the crystal, in VASP (1 atoms): 78 s on 16 vCPUs (AMD EPYC).", "PBEsol single point of the closed cell, in VASP (16 atoms): 1,706 s on 16 vCPUs (AMD EPYC).", "PBEsol single point of a slab, in VASP, 3 runs (16 atoms): 1,004 to 2,621 s each on 16 vCPUs (AMD EPYC, Intel Xeon).", "PBEsol single point of a partly opened cut, in VASP (16 atoms): 1,650 s on 16 vCPUs (AMD EPYC).", "RPBE relaxation of the crystal, in VASP (1 atoms): 36 s on 16 vCPUs (AMD EPYC).", "RPBE single point of the closed cell, in VASP (16 atoms): 1,269 s on 16 vCPUs (AMD EPYC).", "RPBE single point of a slab, in VASP, 3 runs (16 atoms): 998 to 4,029 s each on 16 vCPUs (AMD EPYC).", "RPBE single point of a partly opened cut, in VASP (16 atoms): 1,965 s on 16 vCPUs (AMD EPYC).", "r²SCAN+rVV10 single point of the closed cell, in VASP (16 atoms): 1,587 s on 16 vCPUs (Intel Xeon).", "r²SCAN+rVV10 single point of a slab, in VASP, 2 runs (16 atoms): 1,136 to 3,606 s each on 16 vCPUs (AMD EPYC, Intel Xeon).", "r²SCAN+rVV10 single point of a partly opened cut, in VASP (16 atoms): 1,803 s on 16 vCPUs (AMD EPYC).", "a search of faces in a wider cell on the learned potential PET-MAD, 3 runs (32 to 64 atoms): 182 to 631 s each on 16 vCPUs (AMD EPYC).", "r²SCAN phonons and stiffness of the unstrained crystal, in VASP (32 atoms): 2,504 s on 32 vCPUs (Intel Xeon)."]}